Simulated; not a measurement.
{"formula": "Mg2ScPaN4", "space_group": "P2/m", "property": "electric field gradients and quadrupole couplings", "method": {"name": "r²SCAN", "program": "dft", "known_error": "In our tests on 74 crystals, 83 quadrupole couplings of various elements lay typically 10% from the measured ones, and within 25% four times in five, though small ones can be far off."}, "notes": ["The gradients are for atoms at rest. Vzz is the tensor's principal value of largest size. A coupling is the size of eQVzz/h, for the isotope's tabulated quadrupole moment Q (Stone, IAEA, INDC(NDS)-0833, 2021). A site's number counts its element's sites in the structure's order. The gradients are calculated with harder PAW data than usual, which can change the gradients at elements other than Pa by about a tenth.", "Spin–orbit coupling is left out, which can move the gradients at and beside Pa. In our tests it moved some heavy elements' by next to nothing, and Bi's in Bi₂Se₃ by over half.", "The remaining notes are on the crystal's structure and ground state.", "Few compounds of Pa have been made, so a missing competing phase is likelier than usual.", "The gap in r²SCAN is typically 20 to 30% too narrow, by our tests.", "With spin–orbit coupling a gap in r²SCAN is usually too narrow, so it needn't be nearer the real one than the gap without."], "caution": "Some of these results are doubtful; see the notes after them.", "values": {"sites": {"Mg1": {"Vzz_1e21_V_per_m2": -0.74, "asymmetry": 0.21, "isotope": "25Mg", "quadrupole_coupling_size_MHz": 3.58, "highest_NQR_line_MHz": 1.06}, "Mg2": {"Vzz_1e21_V_per_m2": -0.59, "asymmetry": 0.17, "isotope": "25Mg", "quadrupole_coupling_size_MHz": 2.85, "highest_NQR_line_MHz": 0.85}, "Sc": {"Vzz_1e21_V_per_m2": -2.12, "asymmetry": 0.83, "isotope": "45Sc", "quadrupole_coupling_size_MHz": 11.3, "highest_NQR_line_MHz": 2.24}, "Pa": {"Vzz_1e21_V_per_m2": 27.5, "asymmetry": 0.35, "Vzz_axis": "at 61° to its shortest bond (to N)"}, "N1": {"Vzz_1e21_V_per_m2": -1.96, "asymmetry": 0.2, "isotope": "14N", "quadrupole_coupling_size_MHz": 0.968, "highest_NQR_line_MHz": 0.775}, "N2": {"Vzz_1e21_V_per_m2": -0.98, "asymmetry": 0.43, "isotope": "14N", "quadrupole_coupling_size_MHz": 0.483, "highest_NQR_line_MHz": 0.414}}}, "structure": {"cell": {"a": 5.464, "b": 3.368, "c": 5.665, "beta": 108.82}, "sites": [["Mg", "1a", 0, 0, 0], ["Mg", "1f", 0, 0.5, 0.5], ["Sc", "1e", 0.5, 0.5, 0], ["Pa", "1g", 0.5, 0, 0.5], ["N", "2m", 0.2631, 0, 0.754], ["N", "2n", 0.2584, 0.5, 0.2514]], "relaxed_in": "r²SCAN", "starting_structure": "a calculated one from the Alexandria database"}, "ground_state": {"method": "r²SCAN", "program": "dft", "energy_above_hull_meV_per_atom": 56, "magnetic_order": "none"}, "notes_on_the_results": {"notes": ["Where the asymmetry is near 1, Vzz's sign and axis say little."]}, "run_times": {"this_property": ["r²SCAN single point with electric field gradients (8 atoms, 378 k-points, 800 eV cutoff): 53 s on 4 vCPUs (Intel Xeon)."]}}